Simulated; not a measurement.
{"formula": "GeS", "space_group": "Pnma", "property": "relaxed structure and ground state", "method": {"name": "rev-vdW-DF2", "program": "VASP 6.6.1", "in_general": "The crystal is relaxed with density functional theory in VASP, a plane-wave PAW code, using rev-vdW-DF2, a nonlocal van der Waals functional, with spin. DFT starts from a learned potential's guess (PET-MAD or PET-OMat) where that lies near the starting structure, and from the starting structure too where the guess goes far. A few collinear magnetic orders are tried wherever a moment survives, and the relaxation keeps the starting symmetry unless such an order lowers it. All this is at 0 K, for perfectly ordered crystals, without zero-point energy, spin–orbit coupling or a Hubbard U. VASP gives the energies, forces and stresses, and our own optimiser moves the atoms and the cell, with the stress corrected for the finite cutoff."}, "structure": {"cell": {"a": 10.566, "b": 3.68, "c": 4.305}, "sites": [["Ge", "4c", 0.1225, 0.25, 0.1287], ["S", "4c", 0.3502, 0.25, 1.0039]], "relaxed_in": "rev-vdW-DF2", "starting_structure": "a measured one from the Crystallography Open Database", "before_relaxation": {"space_group": "Pnma", "cell": {"a": 10.47, "b": 3.641, "c": 4.297}, "sites": [["Ge", "4c", 0.122, 0.25, 0.127], ["S", "4c", 0.3491, 0.25, 0.9989]]}}, "values": {"volume_Å3_per_atom": 20.92, "density_g_per_cm3": 4.15, "formation_energy_eV_per_atom": -0.338, "band_gap_eV": 1.11, "least_direct_gap_eV": 1.19, "magnetic_order": "none"}, "measured": ["Measured at an unlisted temperature: a = 10.470 Å, b = 3.641 Å and c = 4.297 Å (Bissert and Hesse, Acta Crystallographica B 34, 1322, 1978; COD 2107064). The relaxed volume is 2.2% larger. In the measured cell, the relaxed fractional coordinates put every atom within 0.03 Å of its measured place."], "notes_on_the_results": {"notes": ["Relaxed GeS: space group Pnma, 8 atoms in the primitive cell, 20.92 Å³ per atom, 4.15 g/cm³", "Neighbours: Ge has 3 S (1 at 2.46 and 2 at 2.47 Å) [GeS₃ trigonal pyramid]. S has 3 Ge (1 at 2.46 and 2 at 2.47 Å). The shortest Ge–Ge distance is 3.36 Å.", "The strongest bonds, judged by their lengths, form layers, and the shortest contact between those is Ge–S at 3.28 Å.", "Formation energy: −0.338 eV per atom, from Ge (space group Fd-3m) and orthorhombic S₈ (space group Fddd).", "Magnetism: no moments survive from a start with parallel spins.", "Band gap (rev-vdW-DF2): 1.11 eV, indirect, from a point near k = (0, 0, 0.31) to Γ. The least direct gap is 1.19 eV, at Γ. Here k is in the reciprocal axes of the conventional cell."]}, "run_times": {"this_calculation": ["VASP, rev-vdW-DF2 single point (8 atoms, 24 k-points, spin-polarised, light settings): 31 s on 16 vCPUs (AMD EPYC).", "The learned potential PET-OMat, finite-difference Hessian to precondition DFT's relaxation, 3 runs (8 atoms): 10 to 11 s each on 4 vCPUs (AMD EPYC), summing to 31 s.", "VASP, rev-vdW-DF2 relaxation, 3 runs (8 atoms): from 91 s (32 k-points, 4 steps) to 2.4 min (24 k-points, 7 steps) on 16 vCPUs (AMD EPYC), summing to 6.3 min.", "VASP, rev-vdW-DF2 single point with band energies (8 atoms, 60 k-points, bands at 150 k-points): 1.9 min on 16 vCPUs (AMD EPYC).", "Together these used 2.4 vCPU-hours."]}}